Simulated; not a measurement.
{"formula": "Al4B6O15", "space_group": "R3", "property": "quasiparticle band gap", "method": {"name": "G₀W₀ from r²SCAN, without phonons or spin–orbit coupling", "program": "dft", "known_error": "In our tests on 11 crystals to which it gave over 7 eV, G₀W₀ from r²SCAN missed the measured band gap by 0.45 eV on average and by up to 0.9, and was too wide in all five oxides and too narrow in three of four fluorides."}, "notes": ["Excitons absorb light below this gap: by some tens of meV in a covalent semiconductor, by up to several tenths of an eV in an oxide, and by 1 to 4 eV where molecular ions or separate groups, such as NO₂⁻ or VO₄³⁻, hold them.", "The DFT code gives the quasiparticle levels, and our own scripts extrapolate them in plane waves and k-points and interpolate them onto a denser mesh of k-points.", "Coordinates of k are in the reciprocal axes of the conventional cell."], "structure": {"cell": {"a": 11.44, "c": 6.48}, "sites": [["Al", "3a", 0, 0, 0], ["Al", "9b", 0.0243, 0.7675, 0.0578], ["B", "9b", 0.185, 0.0422, 0.3136], ["B", "9b", 0.1968, 0.1356, 0.6579], ["O", "9b", 0.0578, 0.155, 0.1805], ["O", "9b", 0.0702, 0.6844, 0.2594], ["O", "9b", 0.1549, 0.1176, 0.8594], ["O", "9b", 0.1622, 0.0274, 0.5254], ["O", "9b", 0.1748, 0.7979, 0.8999]], "relaxed_in": "r²SCAN", "starting_structure": "a calculated one from the Materials Project"}, "values": {"band_gap_eV": 9.35, "gap_type": "indirect", "valence_top_at": "near k = (1, 0, 0.01)", "conduction_bottom_at": "Γ", "least_direct_gap_eV": 9.58, "least_direct_gap_at": "Γ", "numerical_error_eV": 0.1, "quasiparticle_weight_at_valence_top": 0.82, "quasiparticle_weight_at_conduction_bottom": 0.88, "gap_between_the_same_states_in_r²SCAN_eV": 6.59, "gap_between_the_same_states_with_bare_exchange_eV": 16.2}, "ground_state": {"method": "r²SCAN", "program": "dft", "energy_above_hull_meV_per_atom": 0, "band_gap_eV": 6.59, "magnetic_order": "none"}, "notes_on_the_results": {"notes": ["On 32 k-points, with the screening and the empty bands cut off at 100 eV, G₀W₀'s gap is an unconverged 8.68 eV. Extrapolating the mesh, from 16 and 32 points, changes that by −0.01 eV. Extrapolating the basis, by runs with harder PAW files and cutoffs of up to 260 eV on a coarser mesh, and by a remainder that is fitted to higher cutoffs in small cells, changes it by +0.67 eV. An edge lies between the mesh's points, where the correction is interpolated. The numerical error is about ±0.10 eV, mostly from the basis.", "Leaving out phonons usually makes so wide a gap wider than the real one, but G₀W₀ itself can fall short here, and the two errors then partly cancel: against measured gaps with the phonons' narrowing removed, G₀W₀ from r²SCAN was 0.3 eV too narrow in MgO and 0.9 in LiF."]}, "run_times": {"this_property": ["G₀W₀@r²SCAN quasiparticle energies with their ground state, 4 runs (25 atoms): from 8 s (2 k-points, 616 bands, 100 eV screening cutoff) to 40 s (16 k-points, 616 bands, 100 eV screening cutoff) on 4 vCPUs (AMD EPYC), summing to 92 s.", "G₀W₀@r²SCAN quasiparticle energies with their ground state, 2 runs (25 atoms): 22 s (32 k-points, 616 bands, 100 eV screening cutoff) and 23 s (2 k-points, 2,407 bands, 260 eV screening cutoff) on 16 vCPUs (AMD EPYC).", "r²SCAN single point with band energies (25 atoms, 54 k-points, bands at 6 k-points): 7 s on 4 vCPUs (Intel Xeon 6975P-C).", "Together these used 19 vCPU-minutes."]}}